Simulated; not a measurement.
{"formula": "NiSeO3·2H2O", "space_group": "P2_1/c", "property": "effective masses", "method": {"name": "r²SCAN+U without spin–orbit coupling or phonons, as the bare bands' conductivity masses, averaged over each edge's carriers at 300 K", "program": "The DFT code and BoltzTraP2 26.3.1"}, "notes": ["A carrier's mass is the harmonic mean over directions.", "The distance to the next band is the least at one k-point, among the states within 0.1 eV of the edge.", "The moments are held in their order, which a real crystal may have lost at 300 K. Another order, even of nearly the same energy, can halve or double a heavy mass.", "These masses can depend strongly on the U, and with the same U two codes differed by a quarter in one of our tests. Real carriers in such a crystal may hop as small polarons, which are left out.", "The remaining notes are on the crystal's structure and ground state.", "In our tests on oxides of divalent Mn or Ni, the gap in r²SCAN with a U was mostly too narrow, by up to 1.8 eV.", "r²SCAN+U can choose the wrong magnetic order, or give one to a crystal that really has none."], "caution": "Some of these results are doubtful; see the notes after them.", "values": {"electron_mass_mₑ": 18, "electron_masses_by_direction_mₑ": {"at 2° from c": 9.4, "at 2° from the normal to the bc plane": 25, "along b": 44}, "electron_density_of_states_mass_mₑ": 13, "effective_density_of_conduction_states_at_300_K_per_cm3": 1.2e+21, "distance_to_the_next_conduction_band_of_its_spin_eV": 0.0, "hole_mass_mₑ": 12, "hole_masses_by_direction_mₑ": {"at 14° from c": 8.8, "along b": 11, "at 14° from the normal to the bc plane": 22}, "hole_density_of_states_mass_mₑ": 12, "effective_density_of_valence_states_at_300_K_per_cm3": 1.1e+21, "distance_to_the_next_valence_band_of_its_spin_eV": 0.0}, "structure": {"cell": {"a": 6.449, "b": 8.712, "c": 9.097, "beta": 125.31}, "sites": [["Ni", "4e", 0.1679, 0.1374, 0.0193], ["H", "4e", 0.0799, 0.1317, 0.6423], ["H", "4e", 0.308, 0.0758, 0.6332], ["H", "4e", 0.3049, -0.0164, 0.2969], ["H", "4e", 0.43, 0.1481, 0.3742], ["Se", "4e", 0.2349, 0.6528, 0.3363], ["O", "4e", 0.0902, 0.6715, 0.7641], ["O", "4e", 0.1402, 0.5935, 0.4692], ["O", "4e", 0.1578, 0.1408, 0.5765], ["O", "4e", 0.4078, 0.0642, 0.292], ["O", "4e", 0.4591, 0.2009, 0.0009]], "relaxed_in": "r²SCAN+U (U = 2.4 eV on Ni)", "starting_structure": "a measured one from the Crystallography Open Database"}, "ground_state": {"method": "r²SCAN+U", "program": "dft", "energy_above_hull_meV_per_atom": 0, "magnetic_order": "antiferromagnetic"}, "notes_on_the_results": {"notes": ["The magnetic cell is twice as large as the crystal's primitive cell. That folds the bands, so the next band can be the same one, brought from another wavevector.", "The remaining notes are on the crystal's structure and ground state.", "In rougher runs, whose k-points may differ, another magnetic order has nearly the lowest one's energy, and a gap in r²SCAN+U that is about 0.4 eV narrower."], "on_the_method": {"known_error": "We have no test on magnets or on bands as narrow as its electrons' and holes', whose masses depend strongly on the functional and the U, and whose real carriers often hop as small polarons."}}, "run_times": {"this_property": ["r²SCAN+U single point with band energies, 8 runs (88 atoms, 48 k-points, spin-polarised): from 88 s (bands at 1 k-point) to 5.8 min (bands at 160 k-points) on 16 vCPUs (AMD EPYC), summing to 32 min.", "BoltzTraP2, band interpolation and Boltzmann transport (88 atoms, 48 bands, 249 irreducible k-points): 6 s on 4 vCPUs (Intel Xeon).", "Together these used 8.5 vCPU-hours."]}}